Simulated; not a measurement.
{"formula": "LiZn2V3O8", "space_group": "C2/c", "property": "orbital make-up of the electronic states", "method": {"name": "r²SCAN+U (U = 1 eV on V), with Löwdin's projections of the states", "program": "our DFT code", "known_error": "In our tests on eleven compounds of Cr to Ni, VASP's U, which acts on other orbitals than our DFT code's, gave the d states 1 to 9 points more of the valence edge, in one made the lowest empty state another band's, and moved the d states' centre up by up to 0.4 eV and the anion's p down by up to 0.6 in the five where those were compared, while another choice of orbitals often changes a share by 10 to 60% of itself."}, "notes": ["Our DFT code projects the states on free atoms' orbitals, made orthogonal by Löwdin's method, and our own script averages over energy, so counts and shares are approximate.", "A shell's centre is the mean energy of the middle 80% of its filled states, over all its element's atoms, and its marks are the means around their 10% and 90% points. Its count includes its share of the bonds, so a formally empty shell has one too.", "What a shell has below the lowest energy that is counted, as in the 2s bands of N, O and F, is left out, so its count can be short.", "In our tests against measurement (in arXiv:1505.05245 and arXiv:2007.11150), r²SCAN put the d states of Zn and Cd 1.6 to 3.2 eV too high.", "Energies are from the valence-band top, and states are counted down to −12 eV, or −17 for Zn 3d. A shell may have gaps between its marks, so its centre is a mean and needn't be a level. Weight in a distant band can pull a mark far out, and the centre too.", "The U lowers the filled states of the shell that it acts on and raises the empty ones, so these figures depend on its size.", "The shares of the highest filled and the lowest empty state are means over any states that are degenerate with them. Those within 0.3 eV can differ, since a flatter band nearby can outweigh that state.", "The rest of the states lies in shells that aren't named, such as most elements' outer s, or in no orbital, as between the atoms. Most metals' empty p shells aren't projected on, so their neighbours' counts and shares take in part of that weight.", "The remaining notes are on the crystal's structure and ground state.", "In our tests on oxides, the gap in r²SCAN with a U missed measured ones by 0.5 eV on average, and was about as often too wide as too narrow.", "r²SCAN+U can choose the wrong magnetic order, or give one to a crystal that really has none."], "caution": "The crystal's structure or ground state is in some doubt; see the notes after the results.", "values": {"filled_shells": {"Zn 3d": {"electrons_per_atom": 9.9, "centre_eV": -5.76, "lower_mark_eV": -6.7, "upper_mark_eV": -3.4}, "V 3d": {"electrons_per_atom": 3.0, "centre_eV": -3.32, "lower_mark_eV": -6.5, "upper_mark_eV": -0.2}, "O 2p": {"electrons_per_atom": 5.1, "centre_eV": -4.19, "lower_mark_eV": -6.6, "upper_mark_eV": -2.1}}, "shares_within_0.3_eV_of_the_valence_band_top_percent": {"V 3d": 73, "O 2p": 23, "Zn 3d": 1, "the rest": 3}, "shares_within_0.3_eV_of_the_conduction_band_bottom_percent": {"V 3d": 81, "O 2p": 15, "the rest": 3}, "shares_of_the_highest_filled_state_percent": {"V 3d": 68, "O 2p": 29, "Zn 3d": 1, "the rest": 2}, "shares_of_the_lowest_empty_state_percent": {"V 3d": 79, "O 2p": 16, "the rest": 5}}, "structure": {"cell": {"a": 10.148, "b": 5.897, "c": 10.09, "beta": 108.67}, "sites": [["Li", "4e", 0, 0.7445, 0.25], ["Zn", "8f", 0.0686, 0.25, 0.4397], ["V", "4c", 0.25, 0.25, 0], ["V", "8f", 0.2496, 0.4916, 0.2476], ["O", "8f", 0.1353, 0.2444, 0.1355], ["O", "8f", 0.1399, 0.0176, 0.8697], ["O", "8f", 0.1409, 0.2561, 0.6415], ["O", "8f", 0.1435, 0.4859, 0.8711]], "relaxed_in": "r²SCAN+U (U = 1 eV on V)", "starting_structure": "a calculated one from the Materials Project"}, "ground_state": {"method": "r²SCAN+U", "program": "our DFT code", "energy_above_hull_meV_per_atom": 15, "magnetic_order": "antiferromagnetic", "kind_of_order_is_decided_in_this_method": false}, "notes_on_the_results": {"notes": ["The remaining notes are on the crystal's structure and ground state.", "The crystal's relaxation began in space group P1 with 28 atoms in the primitive cell, and ended within 0.03 Å of the higher symmetry of space group C2/c.", "The magnetic order is undecided, since the lowest states are too close to rank with confidence.", "The gap depends on the order: in r²SCAN+U and on the same k-points, another state, with a net moment of 4.0 μB per formula unit, has a gap that is 0.13 eV narrower.", "Against the structure on which the magnetic orders were first compared, the lowest one's relaxation shifts atoms by up to 0.11 Å.", "The electrons with a U may settle in several states, and this is the lowest that a search found in this cell."]}, "run_times": {"this_property": ["Our DFT code, r²SCAN+U single point with density of states (28 atoms, 108 k-points, 726-point k-mesh for the density of states, spin-polarised): 8.8 min on 16 vCPUs (Intel Xeon)."]}}